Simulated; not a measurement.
{"formula": "Na3CePu2S6", "space_group": "C2/m", "property": "refractive index and optical absorption", "method": {"name": "r²SCAN by independent particles, moved to HSE06's gap, without excitons, local fields, phonons or spin–orbit coupling", "program": "dft", "known_error": "We have no test on magnets, and in our tests on 54 other crystals with direct gaps over 1.2 eV, it missed the refractive index measured below the gap by 3% on average."}, "notes": ["Spin–orbit coupling, which is left out, splits a partly filled f shell, and may change the gap and this spectrum markedly.", "The onsets share the error of HSE06's gap. We have no test on such magnets, and in our tests on four magnetic dioxides of actinides HSE06 missed the measured gap by 0.3 eV on average.", "The remaining notes are on the crystal's structure and ground state.", "r²SCAN leaves the 4f electron of trivalent Ce at the Fermi level, which can make an insulator a metal. A partly filled 4f shell has several states in r²SCAN, and a calculation can end in one that is up to 0.1 eV per atom above the lowest.", "A partly filled 5f shell has several states in r²SCAN, and a calculation can end in one that is up to 0.1 eV per atom above the lowest, with another gap and another ranking of the magnetic orders.", "r²SCAN puts the filled 5f levels of plutonium too high and the empty ones too low, so the real gap may be much wider than r²SCAN's.", "r²SCAN can choose the wrong magnetic order, or give one to a crystal that really has none."], "caution": "Some of these results are doubtful; see the notes after them.", "values": {"refractive_index_at_long_wavelengths": 2.16, "electronic_permittivity": 4.66, "refractive_index_at_589_nm": 2.26, "refractive_index_at_589_nm_by_polarisation": {"nearly perpendicular to the ab plane": 2.07, "at 4° from a": 2.33, "along b": 2.37}, "birefringence_at_long_wavelengths": 0.217, "birefringence_at_589_nm": 0.298, "abbe_number": null, "onset_of_direct_absorption_at_1_per_μm_eV": 2.5, "onset_above_band_gap_eV": 0.42, "onset_of_direct_absorption_at_10_per_μm_eV": 3.85, "direct_absorption_at_589_nm_per_μm": 0, "efficiency_of_an_ideal_solar_cell_0.5_μm_thick_by_direct_absorption_percent": 7.4}, "structure": {"cell": {"a": 7.107, "b": 12.404, "c": 7.01, "beta": 109.89}, "sites": [["Na", "2a", 0, 0, 0], ["Na", "4g", 0, 0.3328, 0], ["Ce", "2d", 0, 0.5, 0.5], ["Pu", "4h", 0, 0.1666, 0.5], ["S", "4i", 0.2393, 0, 0.7331], ["S", "8j", 0.246, 0.3314, 0.7319]], "relaxed_in": "r²SCAN", "starting_structure": "a calculated one from the Alexandria database"}, "ground_state": {"method": "r²SCAN", "program": "dft", "energy_above_hull_meV_per_atom": 0, "magnetic_order": "ferromagnetic", "kind_of_order_is_decided_in_this_method": false}, "notes_on_the_results": {"notes": ["Every transition is moved up by 2.25 eV, which makes the least direct gap 2.50 eV, as in HSE06. The band gap in HSE06 is 2.08 eV, and without phonons nothing is absorbed between the two.", "The transition across r²SCAN's least direct gap, at Γ, is forbidden or nearly so: its Kane energy 2|p|²/m is under 0.01 eV. No transition at that point up to 3.0 eV higher has a mean Kane energy of 1 eV.", "Some polarisation reaches 1 per μm at 2.50 eV, and each has done so by 2.94 eV. But they don't all reach it at once until 3.18 eV.", "Up to 9 eV, the mean ε₂, smoothed by 0.1 eV, has peaks of 2.2 at 4.0 eV, 2.2 at 5.1 eV and 5.9 at 6.6 eV.", "The mean index rises by 0.0049 from 656 to 486 nm, for an Abbe number of 257.3, which doesn't count, since the crystal absorbs at or near those wavelengths.", "Sunlight (AM1.5G) offers 12.9 mA/cm² above the band gap of 2.08 eV, of which a film 500 nm thick on a mirror, with no reflection at its front, absorbs 4.6 by direct transitions. With only the radiative loss of a perfect absorber with that gap, a film's efficiency would be 7.4%. With so indirect a gap a real film also absorbs with a phonon's help, as silicon does, and could be far more efficient. That is as uncertain as the absorption near the edge.", "The shift exceeds the gap that it corrects, so the strength of the absorption near the edge is uncertain. Where that absorption is strong, the index is uncertain too, even at long wavelengths. In a magnet one shift for all transitions is crude, and those within an ion's own shell, which colour many such crystals, are missing. With Pu, spin–orbit coupling could lower the edge by anything from almost nothing to about 1.2 eV, and no value from this spectrum is corrected for that. If p, d or f levels of Pu form a band edge, spin–orbit coupling mixes them, which can brighten a weak or forbidden transition, though not one that parity forbids, and can shrink the spread between polarisations. r²SCAN misplaces the f levels of Ce and Pu, so the transitions from or to them are unreliable.", "The remaining notes are on the crystal's structure and ground state.", "The ground state's moments on plutonium are the spins alone, without the orbital moments that spin–orbit coupling brings. The real moments on plutonium, and their order, may be quite different, or they may vanish.", "The magnetic order is undecided, since the lowest states are too close to rank with confidence.", "The gap depends on the order: in r²SCAN and on the same k-points, another state, with a net moment of 1.0 μB per formula unit, has a gap that is 0.12 eV wider."]}, "run_times": {"this_property": ["HSE06 single point with band energies, 2 runs (12 atoms, 3×3×3 k-mesh, bands at 6 k-points, spin-polarised): 2.5 to 9.5 min each on 16 vCPUs (AMD EPYC).", "PBEsol+U single point, 2 runs (12 atoms, 8 k-points, spin-polarised): 15 to 95 s each on 4 vCPUs (Intel Xeon).", "PBEsol+U search for the lowest filling of the orbitals (12 atoms, 8 k-points, spin-polarised, light settings): 2.6 min on 4 vCPUs (Intel Xeon).", "r²SCAN single point with independent-particle optics, 2 runs (12 atoms, 192 k-points, spin-polarised): 3.0 min (1 k-point for the optics, 52 empty bands) and 11 min (90 empty bands, k·p interpolation between the k-points) on 16 vCPUs.", "Together these used 7.3 vCPU-hours."]}}